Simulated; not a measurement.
{"formula": "Ce4US10", "space_group": "I4/m", "property": "effective masses", "method": {"name": "r²SCAN without spin–orbit coupling or phonons, as the bare bands' conductivity masses, averaged over each edge's carriers at 300 K", "program": "The DFT code and BoltzTraP2 26.3.1"}, "notes": ["A carrier's mass is the harmonic mean over directions.", "The distance to the next band is the least at one k-point, among the states within 0.1 eV of the edge.", "The masses are averaged over magnetic domains.", "A density-of-states mass is that of one band with both spins which would hold as many carriers.", "The moments are held in their order, which a real crystal may have lost at 300 K. Another order, even of nearly the same energy, can halve or double a heavy mass.", "In reality an actinide's 5f bands are much changed by spin–orbit coupling and by correlation, which are left out, so the figures for any edge that is made of them are only a rough guide.", "Coordinates of k are in the reciprocal axes of the conventional cell.", "The remaining notes are on the crystal's structure and ground state.", "r²SCAN leaves the 4f electron of trivalent Ce at the Fermi level, which can make an insulator a metal. A partly filled 4f shell has several states in r²SCAN, and a calculation can end in one that is up to 0.1 eV per atom above the lowest.", "A partly filled 5f shell has several states in r²SCAN, and a calculation can end in one that is up to 0.1 eV per atom above the lowest, with another gap and another ranking of the magnetic orders.", "The ground state's moments on uranium are the spins alone, without the orbital moments that spin–orbit coupling brings. The real moments on uranium, and their order, may be quite different, or they may vanish.", "r²SCAN puts the filled 5f levels of uranium too high and the empty ones too low, so the real gap may be much wider than r²SCAN's.", "r²SCAN can choose the wrong magnetic order, or give one to a crystal that really has none."], "caution": "Some of these results are doubtful; see the notes after them.", "structure": {"cell": {"a": 10.352, "c": 6.548}, "sites": [["Ce", "8h", 0.2002, 0.4002, 0], ["U", "2a", 0, 0, 0], ["S", "4d", 0, 0.5, 0.25], ["S", "16i", 0.0995, 0.198, 0.2478]], "relaxed_in": "r²SCAN", "starting_structure": "a calculated one from the Alexandria database"}, "values": {"electron_mass_mₑ": 21, "electron_masses_by_direction_mₑ": {"in the ab plane": 23, "along c": 19}, "electron_density_of_states_mass_mₑ": 16, "effective_density_of_conduction_states_at_300_K_per_cm3": 1.6e+21, "conduction_bottom_at": "near k = (0.23, 0.05, 0.47)", "distance_to_the_next_conduction_band_of_its_spin_eV": 0.0, "distance_to_the_conduction_bottom_of_the_other_spin_eV": 0.13, "hole_mass_mₑ": 2.7, "hole_masses_by_direction_mₑ": {"in the ab plane": 9.8, "along c": 1.1}, "hole_density_of_states_mass_mₑ": 2.3, "effective_density_of_valence_states_at_300_K_per_cm3": 8.8e+19, "valence_top_at": "zone-boundary point k = (1, 0, 0)", "distance_to_the_next_valence_band_of_its_spin_eV": 0.07, "distance_to_the_valence_top_of_the_other_spin_eV": 0.82}, "ground_state": {"method": "r²SCAN", "program": "dft", "energy_above_hull_meV_per_atom": 39, "magnetic_order": "ferromagnetic", "kind_of_order_is_decided_in_this_method": false}, "notes_on_the_results": {"notes": ["The conduction band comes within 0.02 eV of its bottom at a point near k = (0.22, 0.05, 0.46) too.", "HSE06 puts the conduction bottom at zone-boundary point k = (0.5, 0, 0.5), so the electrons' masses may differ from these.", "HSE06 puts the valence top at zone-boundary point k = (0.5, 0, 0.5), so the holes' masses may differ from these.", "The gap of these bands, 0.19 eV, is well under HSE06's, 1.53, so their edges may be other states than the real ones, or have other shapes.", "The conduction band may be cerium's 4f, which r²SCAN misplaces.", "The interpolation failed our checks on a uniform k-mesh of 175 points, so these masses are from one of 504, with any finer points near the band edges.", "The remaining notes are on the crystal's structure and ground state.", "Its Ce comes out tetravalent, with no moment, which is doubtful in a compound without N, O, F or Cl: in our tests Ce was trivalent in all 30 such compounds that had a gap and a measured structure, though most of their formulas ask for that. So the real crystal, if it exists, may have moments on Ce, and then a narrower gap or none, whatever the method's usual error."], "on_the_method": {"known_error": "We have no test on magnets or on bands as narrow as its electrons', whose masses depend strongly on the functional, and whose real carriers often hop as small polarons."}}, "run_times": {"this_property": ["r²SCAN single point with band energies, 16 runs (15 atoms, 144 k-points, spin-polarised): from 71 s (bands at 259 k-points) to 5.0 min (bands at 271 k-points) on 16 vCPUs, summing to 40 min.", "BoltzTraP2, band interpolation and Boltzmann transport (15 atoms, 45 bands, 607 irreducible k-points): 20 s on 4 vCPUs (AMD EPYC).", "BoltzTraP2, band interpolation and Boltzmann transport (15 atoms, 45 bands, 1,802 irreducible k-points): 47 s on 32 vCPUs (Intel Xeon).", "Together these used 11 vCPU-hours."]}}